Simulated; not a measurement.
{"formula": "KMnAlH6", "space_group": "P-6m2", "property": "effective masses", "method": {"name": "r²SCAN without spin–orbit coupling or phonons, as the bare bands' conductivity masses, averaged over each edge's carriers at 300 K", "program": "The DFT code and BoltzTraP2 26.3.1", "known_error": "We have no test on magnets or on bands as narrow as its holes', whose masses depend strongly on the functional, and whose real carriers often hop as small polarons."}, "notes": ["A carrier's mass is the harmonic mean over directions.", "The distance to the next band is the least at one k-point, among the states within 0.1 eV of the edge.", "The masses are averaged over magnetic domains.", "The moments are held in their order, which a real crystal may have lost at 300 K. Another order, even of nearly the same energy, can halve or double a heavy mass.", "The remaining notes are on the crystal's structure and ground state.", "r²SCAN can choose the wrong magnetic order, or give one to a crystal that really has none."], "caution": "Some of these results are doubtful; see the notes after them.", "values": {"electron_mass_mₑ": 2.4, "electron_masses_by_direction_mₑ": {"in the ab plane": 2.8, "along c": 1.8}, "electron_density_of_states_mass_mₑ": 4.3, "effective_density_of_conduction_states_at_300_K_per_cm3": 2.2e+20, "distance_to_the_next_conduction_band_of_its_spin_eV": 0.34, "hole_mass_mₑ": 3.7, "hole_masses_by_direction_mₑ": {"in the ab plane": 2.6, "along c": 30}, "hole_density_of_states_mass_mₑ": 7.1, "effective_density_of_valence_states_at_300_K_per_cm3": 4.8e+20, "distance_to_the_next_valence_band_of_its_spin_eV": 0.05}, "structure": {"cell": {"a": 4.43, "c": 5.464}, "sites": [["K", "1a", 0, 0, 0], ["Mn", "1d", "1/3", "2/3", 0.5], ["Al", "1f", "2/3", "1/3", 0.5], ["H", "6n", 0.4847, 0.5153, 0.2946]], "relaxed_in": "r²SCAN", "starting_structure": "a calculated one from the Alexandria database"}, "ground_state": {"method": "r²SCAN", "program": "dft", "energy_above_hull_meV_per_atom": 32, "magnetic_order": "antiferromagnetic"}, "notes_on_the_results": {"notes": ["The gap of these bands, 0.83 eV, is well under HSE06's, 2.29, but HSE06 can overstate the gaps of such compounds, so either may be the nearer.", "The magnetic cell is twice as large as the crystal's primitive cell. That folds the bands, so the next band can be the same one, brought from another wavevector.", "The remaining notes are on the crystal's structure and ground state.", "In its magnetic order, a distortion strains the crystal by up to 2.6% and shifts atoms by up to 0.06 Å, which is averaged out in the structure that is given.", "Without a U, the gap in r²SCAN of a compound with moments on an open d shell can be several times too narrow."]}, "run_times": {"this_property": ["r²SCAN single point with band energies, 5 runs (18 atoms, 256 k-points, spin-polarised): from 12 s (bands at 54 k-points) to 30 s (bands at 252 k-points) on 16 vCPUs, summing to 1.7 min.", "BoltzTraP2, band interpolation and Boltzmann transport (18 atoms, 10 bands, 555 irreducible k-points): 8 s on 4 vCPUs (Intel Xeon).", "Together these used 28 vCPU-minutes."]}}